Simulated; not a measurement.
{"step": "SiH4* → SiH3* + H*", "covered_by": "(CH3)3CN*, 3 in the cell, or 1.7 a nm²", "face": "Mo(110)", "about": "Part of a network of reactions for the thermal atomic layer deposition of Mo on itself. The slab was cut from the crystal at rev-vdW-DF2's lattice (a = 3.149 Å), and is 6.7 Å thick, with its lowest 50% of atoms held. In rev-vdW-DF2's tests of this slab with Cl, CO and an adatom, a finer k-mesh than the energies' moved an energy of adsorption by up to 0.03 eV (1.5%), a wider cell (where the site was the same) by 0.02 eV (0.8%), and more held layers by 0.02 eV (0.9%), where the percentages are of those energies' mean size. ", "method": "Plane-wave PAW DFT in our DFT code. rev-vdW-DF2 made the structures and vibrations, from starts that learned potentials proposed, and r²SCAN+rVV10, optB88-vdW and RPBE are single points on those structures. optB88-vdW is close kin to rev-vdW-DF2, so their agreement shows little. RPBE has no dispersion, so it binds large fragments too weakly, to the slab and to each other. A star marks what is adsorbed. Energies are electronic, with no zero-point energy unless they say so. PET-MAD ran with D3 dispersion. The slab is Mo100, with its lowest 50 atoms held, in a cell of 1.75 nm² by 25 Å, with a dipole correction. Its k-mesh is 2×2 shifted for structures and 3×3 for energies, which are extrapolated from a Gaussian smearing of 0.2 eV. Each energy had a search for lower electronic states. rev-vdW-DF2's also tested for a magnet, and the other methods have spin only where it found one. In a bond or a structure the slab's atoms are marked (s) and the layer's (l), and z is from the slab's highest atom under the layer alone. Atoms count as bonded within 1.22 times the sum of their covalent radii plus 0.1 Å, and hollows of different stacking aren't told apart. Wavenumbers are with the slab held still, so by the reduced mass the stretch of a bond to one of its atoms is too low, by up to about half where that atom is much the lighter. The layer is held still too, so the stretch of a heavy atom's bond to one of its light atoms can be several times too low. The layer's copies are spectators, and whatever the equation names is added to them. Every structure has that same count, which stay whole on the slab but are arranged anew, and its energy is taken against the layer alone, as its own search arranged it, which needn't be the lowest way. What is added can squeeze the spectators into the rest of a small cell, which can cost more than on a wide face at this coverage. Only a metal atom that is added, bare or in a complex, may bond to spectators, and not if one of its ligands is their like. Any other bond to one counts as another species, and so as another step. Whether such a layer would form, or last at a process's temperature, isn't tested here. Each reactant and product is at its lowest found, in a cell of its own with the whole layer. But SiH4* was sought by landing the free molecule, so a lower form may lie behind a barrier. A path may pass through such a form, and the values still count from the given one.", "the_layer_alone_in_rev-vdW-DF2": {"copies_by_their_bonds": {"N to 3 Mo": 3}}, "search": "The learned potential PET-MAD began 18 scans and 40 guesses with the bonds half made, tried tops in 32 further arrangements of the spectators, and refined the lowest. DFT tried 3 of its lowest paths, and a lower one may exist. Moves between sites, of the spectators too, are taken to be faster than the step.", "known_errors": ["Against 15 barriers of small molecules on Ru, Rh, Ir and NiAl, derived from measurements (three are those of functionals that match molecular beams, one of them RPBE), the mean absolute error was 0.41 eV (46% of the mean size) in rev-vdW-DF2, 0.50 (55%) in r²SCAN+rVV10, 0.35 (39%) in optB88-vdW and 0.16 (18%) in RPBE. On average rev-vdW-DF2 put the 7 from the gas 0.56 eV (77%) too low, the 5 splittings on the surface 0.29 eV (31%) too low and the 3 recombinations 0.28 eV (22%) too high. In rev-vdW-DF2, 29 differences between them of over 0.2 eV (0.87 on average) were 58% off, and 86% had the right sign. So rev-vdW-DF2 missed our pass mark (0.2 eV and 25%, with differences under 50% off and 85% right in sign). RPBE met it. Trends between faces are barely tested. No measured case had a halogen, a precursor or a large ligand, or was on Mo or a silicide.", "That check is of clean faces. Among spectators only two values were checked, water's binding among O on Ru and CO's barrier to burning among O on Rh (with 0.44 of a layer, against the measured 0.5), and the mean absolute error was 0.18 eV (20% of the mean size) in rev-vdW-DF2, 0.33 (37%) in r²SCAN+rVV10, 0.18 (21%) in optB88-vdW and 0.27 (30%) in RPBE. These are too few for a pass.", "A lower arrangement may exist. A fragment that is no step's reactant has seldom had such a start.", "Of 161 random states and tops on covered faces, a search twice as long from another seed found one lower by over 0.1 eV for 29 (18%), by 1.12 eV at most, and only a higher one for 25. It found one for 1 of the 2 that had none.", "In 14 random cases with no spin in the narrower cells, VASP's r²SCAN+rVV10 gave the saddles' heights over their two ends within 0.008 eV of this program's on average (1.0% of their mean size), and 0.04 eV at worst."], "outcome": "In DFT a rough band between a minimum of the reactants and one of the products showed no saddle above both, so the top is the highest minimum on it.", "top_above_the_reactants_eV": {"covered": {"rev-vdW-DF2": 0.0, "r²SCAN+rVV10": 0.0, "optB88-vdW": 0.0, "RPBE": -0.01, "range": "0.01 eV, of values near zero (0.00 eV without RPBE)"}}, "top_above_the_free_molecule_eV": {"covered": {"rev-vdW-DF2": -2.58, "r²SCAN+rVV10": -2.92, "optB88-vdW": -2.4, "RPBE": -1.9, "range": "1.02 eV, 42% of their mean size (0.52 eV without RPBE)", "signs": "agree"}, "clean": {"rev-vdW-DF2": -2.45, "r²SCAN+rVV10": -2.78, "optB88-vdW": -2.26, "RPBE": -1.83}}, "top_above_the_products_eV": {"covered": {"rev-vdW-DF2": 0.38, "r²SCAN+rVV10": 0.4, "optB88-vdW": 0.38, "RPBE": 0.36, "range": "0.04 eV, 11% of their mean size (0.02 eV without RPBE)"}, "clean": {"rev-vdW-DF2": 0.37, "r²SCAN+rVV10": 0.4, "optB88-vdW": 0.36, "RPBE": 0.36}}, "reaction_energy_eV": {"covered": {"rev-vdW-DF2": -0.38, "r²SCAN+rVV10": -0.4, "optB88-vdW": -0.38, "RPBE": -0.37, "range": "0.03 eV, 8% of their mean size (0.02 eV without RPBE)", "signs": "agree"}}, "rise_of_the_top_from_the_clean_face_eV": {"rev-vdW-DF2": -0.13, "r²SCAN+rVV10": -0.14, "optB88-vdW": -0.14, "RPBE": -0.07, "range": "0.07 eV, 58% of their mean size (0.01 eV without RPBE)", "signs": "agree"}, "entrance": "PET-MAD pressed the molecule through the layer onto the slab and lifted it off in several ways, and DFT relaxed only the highest point of the lowest one or two, with the height of its centre held and springs that keep its bonds from stretching far, which can raise it. A point whose layer then moved by over 0.8 Å is passed over, so the easiest way in may be lower. It lay 6.0 Å from the slab, and at -0.09 eV against the free molecule in rev-vdW-DF2. So no clear barrier over the gas was seen, but the potential may hide one further in.", "rates": {"about": "By transition-state theory, at kT/h over the highest in free energy of the top and the two sides, with no tunnelling, diffusion or count of equivalent paths. Where two fragments meet, a constant is per site, and is to be multiplied by both coverages. The adsorbate's atoms vibrate harmonically on a rigid slab, with imaginary modes and those under 50 cm⁻¹ raised to that, which understates the entropy of what is loosely bound. They leave out the layer's own vibrations and the entropy of its arrangements.", "°C": [200, 300, 400], "forward": "In every method its free energy only falls, so it's at the theory's ceiling of kT/h, about 1e13 per s.", "backward": {"rev-vdW-DF2_zero_point_change_to_the_top_eV": 0.01, "rev-vdW-DF2_prefactor_over_the_top_at_300_°C_per_s": "1.8e+13", "log10_rate_constant_per_s": {"rev-vdW-DF2": [8.9, 9.8, 10.4], "r²SCAN+rVV10": [8.7, 9.6, 10.2], "optB88-vdW": [8.9, 9.8, 10.4], "RPBE": [9.1, 9.9, 10.5], "range": [0.4, 0.3, 0.3], "range_without_RPBE": [0.2, 0.2, 0.2]}}, "from_the_gas": {"about": "Of an ideal gas that is trapped at every collision, and then either leaves or takes this step, on 15 sites a nm². It assumes a free way to where the path begins, which may be a ready hole in the layer, so the real chance may be orders of magnitude lower.", "collisions_per_site_and_s_at_10_Pa": [14000.0, 13000.0, 12000.0], "log10_chance_per_collision_if_the_way_in_is_free": {"rev-vdW-DF2": [0.0, 0.0, 0.0], "r²SCAN+rVV10": [0.0, 0.0, 0.0], "optB88-vdW": [0.0, 0.0, 0.0], "RPBE": [0.0, 0.0, 0.0], "range": [0.0, 0.0, 0.0], "range_without_RPBE": [0.0, 0.0, 0.0]}}}, "in_rev-vdW-DF2": {"apart": {"SiH4*": "Si to 3 Mo; H to 1 Mo (×3)", "H*": "H to 3 Mo", "SiH3*": "Si to 3 Mo; H to 1 Mo (×2)"}, "along_the_path": {"before": {"eV_against_the_top_on_the_structures_mesh": 0.0, "parting_Si1–H5_Å": 1.76, "bonded": "Si to 3 Mo; H to 1 Mo (×3)"}, "top": {"eV_against_the_top_on_the_structures_mesh": 0.0, "parting_Si1–H5_Å": 1.76, "bonded": "Si to 3 Mo; H to 1 Mo (×3)"}, "after": {"eV_against_the_top_on_the_structures_mesh": -0.33, "parting_Si1–H5_Å": 3.22, "bonded": "Si to 3 Mo; H to 1 Mo (×2); H to 3 Mo"}}, "at_the_top": {"bonds_to_the_slab_Å": {"Si1–Mo(s)": [2.51, 2.51, 2.61], "H2–Mo(s)": [1.88], "H3–Mo(s)": [1.82], "H5–Mo(s)": [1.82]}, "own_bonds_Å": {"Si1–H2": 1.69, "Si1–H3": 1.76, "Si1–H4": 1.5, "Si1–H5": 1.76}, "bader_charge_e": -0.71, "bader_charges_e": {"Si1": 1.47, "H2": -0.55, "H3": -0.5, "H4": -0.63, "H5": -0.49}, "work_function_eV": {"the_layer_alone": 3.92, "with_it": 3.9}, "wavenumbers_cm-1": "174 180 306 337 364 561 566 654 914 977 1120 1377 1530 1549 2125", "to_the_nearest_spectators_Å": ["H5–H(l) 2.62", "Si1–H(l) 3.62", "H3–H(l) 4.33"], "structure_Å": "Si1 0.00 0.00 1.86; H2 -1.38 0.98 1.87; H3 1.16 1.33 1.79; H4 0.16 -0.12 3.34; H5 -0.88 -1.52 1.77; Mo(s) -0.50 -1.61 -0.01; Mo(s) -1.50 1.06 0.00; Mo(s) 1.35 1.01 0.00; H(l) 0.42 -3.44 3.00; H(l) 3.38 -0.62 2.98; H(l) 3.11 5.00 2.99"}}, "notes": ["Some of the clean face's values are from a cell of another width.", "The clean face's top is no saddle."], "doubts": ["Some of these results are doubtful; see the notes after them."], "notes_on_the_results": {"doubts": ["In rev-vdW-DF2 2 of 4 starts of SiH4* didn't stay as they were. The lowest of those became SiH3* + H*, 0.24 eV below the given state, which may be short-lived.", "On PET-MAD 43 of 56 starts of SiH4* broke up, so it may split where it reaches the slab, as most of those starts put it in a ready hole in the layer. Its state is only the lowest that stayed whole.", "In rev-vdW-DF2 1 of 4 starts of SiH3* didn't stay as they were. The lowest of those became SiH2* + H*, 0.12 eV below the given state, which may be short-lived."]}, "run_times": ["a search for a fragment's layers with the learned potential PET-MAD (226 atoms): 4,236 s on 16 vCPUs (AMD EPYC).", "anneals by molecular dynamics, and relaxations with a learned potential, and not DFT (142 atoms): 165 s on one shared H100.", "relaxations with a learned potential, and not DFT (142 atoms): 2 s on one shared H100.", "rev-vdW-DF2 relaxation of a slab in our DFT code, 4 runs (142 atoms): 279 to 338 s each on 16 vCPUs (AMD EPYC).", "rev-vdW-DF2 single point on a slab in our DFT code, with a search for lower electronic states, 2 runs (142 atoms): 83 to 881 s each on 16 vCPUs (AMD EPYC).", "a search for a fragment's poses with the learned potential PET-MAD (105 atoms): 408 s on 16 vCPUs (Intel Xeon).", "a search for a step's saddles with the learned potential PET-MAD, 2 runs (105 to 147 atoms): 1,335 to 1,837 s each on 16 vCPUs (AMD EPYC, Intel Xeon).", "a search for a fragment's poses among spectators with the learned potential PET-MAD (147 atoms): 1,063 s on 16 vCPUs (Intel Xeon).", "rev-vdW-DF2 search for a saddle and its ends in our DFT code, with the learned potential PET-MAD choosing the steps (147 atoms): 5,008 s on 16 vCPUs (Intel Xeon).", "r²SCAN+rVV10 single point on a slab in our DFT code, with a search for lower electronic states, 2 runs (142 to 147 atoms): 296 to 450 s each on 16 vCPUs (AMD EPYC).", "optB88-vdW single point on a slab in our DFT code, with a search for lower electronic states, 2 runs (142 to 147 atoms): 107 to 479 s each on 16 vCPUs (AMD EPYC, Intel Xeon).", "RPBE single point on a slab in our DFT code, with a search for lower electronic states, 2 runs (142 to 147 atoms): 97 to 158 s each on 16 vCPUs (AMD EPYC, Intel Xeon).", "a run of our DFT code that needed more memory (147 atoms): 242 s on 16 vCPUs (AMD EPYC).", "rev-vdW-DF2 single point on a slab in our DFT code, with a search for lower electronic states (147 atoms): 755 s on 32 vCPUs (Intel Xeon).", "rev-vdW-DF2 force constants of an adsorbate by finite differences in our DFT code (147 atoms): 1,063 s on 16 vCPUs (AMD EPYC)."]}